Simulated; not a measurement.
{"formula": "MgMn(CO3)2", "space_group": "R-3", "property": "band gap and magnetic moments under pressure", "method": {"name": "r²SCAN+U (U = 1.7 eV on Mn), from cells of slightly less and more volume with the shape and atoms relaxed, at 0 K", "program": "dft", "known_error": "In our tests of r²SCAN on nine mostly stiff crystals without moments, the gap's dE/d ln V was on average 1.0 eV from the measured one and its dE/dP 7 meV per GPa, though a soft crystal's error per GPa can be many times that, and those tests say nothing of a magnet's slopes."}, "notes": ["The remaining notes are on the crystal's structure and ground state.", "In our tests on oxides of divalent Mn or Ni, the gap in r²SCAN with a U was mostly too narrow, by up to 1.8 eV.", "r²SCAN+U can choose the wrong magnetic order, or give one to a crystal that really has none."], "structure": {"cell": {"a": 4.71, "c": 15.28}, "sites": [["Mg", "3a", 0, 0, 0], ["Mn", "3b", 0, 0, 0.5], ["C", "6c", 0, 0, 0.2529], ["O", "18f", 0.0135, 0.2793, 0.7474]], "relaxed_in": "r²SCAN+U (U = 1.7 eV on Mn)", "starting_structure": "a calculated one from the Materials Project"}, "values": {"gap_slope_with_pressure_meV_per_GPa": -26.2, "gap_slope_with_log_volume_eV": 2.88, "least_direct_gap_slope_with_log_volume_eV": 3.17, "log_moment_slope_with_log_volume": 0.04, "hydrostatic_bulk_modulus_GPa": 110}, "ground_state": {"method": "r²SCAN+U", "program": "dft", "energy_above_hull_meV_per_atom": 0, "band_gap_eV": 4.51, "magnetic_order": "antiferromagnetic"}, "notes_on_the_results": {"notes": ["With 2% less and more volume (steps of 0.02 in ln V), and the shape and atoms relaxed, in the same magnetic order, the pressure changes by +2.31 and −2.10 GPa, which is a bulk modulus of 110 GPa. Each 1% of volume changes a by 0.22% and c by 0.57%.", "The r²SCAN+U gap changes by −63 meV when squeezed and by +52 meV when stretched, so dE/d ln V is 2.88 eV and dE/dP is −26.2 meV per GPa.", "The least direct gap changes by −69 meV when squeezed and by +58 meV when stretched, so its dE/d ln V is 3.17 eV and its dE/dP is −28.8 meV per GPa.", "The integral of the spin density's size, which is 0.50 μB per atom, changes by −0.07% when squeezed and by +0.07% when stretched, so d ln m/d ln V is 0.04."]}, "run_times": {"this_property": ["r²SCAN+U relaxation in a fixed cell, 9 runs (20 atoms, 216 k-points, spin-polarised): from 28 s (2 steps) to 53 s (5 steps) on 16 vCPUs (AMD EPYC), summing to 5.9 min.", "r²SCAN+U single point with band energies, 3 runs (20 atoms, 216 k-points, bands at 96 k-points, spin-polarised): 24 to 31 s each on 16 vCPUs (AMD EPYC), summing to 80 s.", "Together these used 1.9 vCPU-hours."]}}